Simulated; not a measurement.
{"title": "Cl* + H* → HCl(g), at the two atoms of one dimer (Si–Cl and Si–H) on Si₀.₂₅Ge₀.₇₅(001)-2×1, strained to the lattice of Si (−3.0%)", "sort": "recombinative desorption", "process": "epitaxy on Si₀.₂₅Ge₀.₇₅ from the vapour, or its doping, pretreatment or contamination", "equation": "Cl* + H* → HCl(g)", "surface": "Si₀.₂₅Ge₀.₇₅(001)-2×1, strained to the lattice of Si (−3.0%): rows of dimers, eight to a cell. It is clean but for the reacting site. The site is the two atoms of one dimer (Si and Si), of which the first bears Cl and the second H. In the equation, * marks a group on the surface.", "series": [{"series": "recombinative desorption, as the crystal changes (reaction: Cl* + H* → HCl(g); face: (001)-2×1; cover of the other sites: none; strain: that of growth on Si; at the two atoms of one dimer (Si–Cl and Si–H))", "what_changes": "the crystal", "here": "Si₀.₂₅Ge₀.₇₅"}, {"series": "recombinative desorption, as the strain changes (reaction: Cl* + H* → HCl(g); crystal: Si₀.₂₅Ge₀.₇₅; face: (001)-2×1; cover of the other sites: none; at the two atoms of one dimer (Si–Cl and Si–H))", "what_changes": "the strain", "here": "that of growth on Si"}, {"series": "recombinative desorption, as the reaction changes (crystal: Si₀.₂₅Ge₀.₇₅; face: (001)-2×1; cover of the other sites: none; site: the two atoms of one dimer; strain: that of growth on Si)", "what_changes": "the reaction", "here": "Cl* + H* → HCl(g), at the two atoms of one dimer (Si–Cl and Si–H)"}, {"series": "recombinative desorption, as the cover of the other sites changes (reaction: Cl* + H* → HCl(g); crystal: Si₀.₂₅Ge₀.₇₅; face: (001)-2×1; strain: that of growth on Si; at the two atoms of one dimer (Si–Cl and Si–H))", "what_changes": "the cover of the other sites", "here": "none"}, {"series": "recombinative desorption, as the site changes (reaction: Cl* + H* → HCl(g); crystal: Si₀.₂₅Ge₀.₇₅; face: (001)-2×1; cover of the other sites: none; strain: that of growth on Si)", "what_changes": "the site", "here": "at the two atoms of one dimer (Si–Cl and Si–H)"}], "method": {"slab": "The slab has 7 atomic layers, and was built, before its strain, at the weighted mean of the r²SCAN+rVV10 lattice constants of Si and Ge. Its atoms are in one fixed random arrangement, apart from the site's, and other arrangements would give other values. Its lowest two layers are held, as is the underside's ending of H. The top's reconstruction and cover were chosen, and weren't tested against others. For this record DFT relaxed all but the 64 held atoms of the slab's 146 (Ge₈₃Si₂₉H₃₃Cl), in a periodic cell of 15.37 by 15.37 Å at 90° (2.36 nm²) that is 25 Å high.", "dft": "Plane-wave PAW DFT in our DFT code, with a cutoff of 510 eV (around which the plane waves fade out), the single k-point (0.25, 0.25), Gaussian smearing of 0.02 eV and a dipole correction. Each gas is one molecule in a box, at the same cutoff. Structures were converged on r²SCAN+rVV10's own forces, to 0.03 eV/Å unless a doubt says otherwise, by our optimiser, in which a learned potential only chooses the next point. Each energy is then a single point with a search for lower electronic states, magnetic ones included. The values in HSE06-D3(BJ), rev-vdW-DF2 and RPBE are such single points on r²SCAN+rVV10's structures, and not those methods' own minima or saddles. RPBE has no dispersion term, so can put a state that dispersion binds, as it does a large adsorbed molecule, far too high.", "search": "Paths were searched with the potential PET-MAD (PET-MAD-S 1.6, learned from r²SCAN without spin), with D3(BJ) added. From 3 choices of reacting atoms it relaxed 95 poses with the bonds half made, tried to climb from 3 of them to saddles, and drove the bonds from 10 other starts, and found 7 paths, repeats included. 3 of the lowest paths were then tried in DFT. The record gives one that runs downhill from the gas if there is one, and otherwise the lowest, preferring those without side reactions. Each saddle has a negative curvature in DFT, and was followed down on both sides. A lower path, or another reaction altogether, may exist.", "zero_point_terms": "They are harmonic, from the vibrations of 8 atoms at and around the reacting bonds, with all the others held. Each is for r²SCAN+rVV10's own states, and needn't suit a method whose value is between others. "}, "known_errors": ["This sort of step missed our check against measurements. Against 6 measured barriers to the desorption of H₂ from Si, Ge and diamond, and of HCl and HBr from Ge, with zero-point terms added and the lowest of our mechanisms for each, r²SCAN+rVV10 was off by 0.33 eV on average (15% of their mean size), and too high in 4. On the same structures the error was 0.34 eV (15%) in HSE06-D3(BJ), 0.43 eV (19%) in rev-vdW-DF2, 0.49 eV (21%) in RPBE. Of 8 differences over 0.3 eV between those cases, r²SCAN+rVV10 had the right sign in 8, and was off by 0.63 eV (39%) on average. Most of the references rest on desorption peaks with an assumed prefactor, and are uncertain by about 15%. The largest misses, on diamond, are each for one mechanism. ", "In 94 random steps of this kind, a second search with two to four times the tries found a path more than 0.1 eV lower, or one with no barrier, in 6, where barriers averaged 1.0 eV. Six slower ones hadn't ended, and neither search can find a mechanism that wasn't among its routes.", "On our structures, mostly of non-metals, VASP's single points repeated 133 of r²SCAN+rVV10's barriers to 0.008 eV on average (1% of their mean size), and 159 reaction energies to 0.012 eV (1%). A finer k-mesh moved such values by under 0.01 eV on average (under 1%), and by 0.17 eV at most.", "Energies are electronic ones, extrapolated to no smearing, with no zero-point, thermal or entropy terms and no spin–orbit coupling. They hold for this slab and coverage, and the slab's size wasn't varied for this case."], "doubts": ["Some of these results are doubtful; see the notes after them."], "reacting_bonds": {"site_and_mechanism": "the two groups join and leave", "bonds_to_form": ["Cl146–H145"], "bonds_to_break": ["Si12–H145"], "pairs_that_the_search_drew_together": ["Si12–Cl146"], "bonds_free_to_break_or_stay": ["Si11–Cl146"]}, "outcome": "Two saddles were found on the path. The path's largest rise is from the surface before the step to the products apart.", "values": [{"quantity": "barrier", "definition": "The energy of saddle 2 less that of the surface before the step. It's the path's largest rise from a minimum to a later saddle.", "eV": {"r²SCAN+rVV10": 2.52, "HSE06-D3(BJ)": 2.42, "rev-vdW-DF2": 2.25, "RPBE": 2.23}, "agreement": "The slab's 3 methods with dispersion span 0.27 eV, or 11% of r²SCAN+rVV10's value.", "zero_point_term_to_add_eV": {"r²SCAN+rVV10": -0.05}}, {"quantity": "reverse barrier, out of an earlier well", "definition": "The energy of saddle 1 less that of intermediate 2. It's the largest such rise on the way back from the path's end. Intermediate 2 comes before the step's own change is complete, and from the path's end back to it the largest rise is only 0.10 eV in r²SCAN+rVV10.", "eV": {"r²SCAN+rVV10": 1.27, "HSE06-D3(BJ)": 1.28, "rev-vdW-DF2": 1.07, "RPBE": 1.12}, "agreement": "The slab's 3 methods with dispersion span 0.21 eV, or 17% of r²SCAN+rVV10's value.", "zero_point_term_to_add_eV": {"r²SCAN+rVV10": -0.01}}, {"quantity": "largest rise", "definition": "Each method's own largest rise from one state to a later one, between the reactants and the products, among the states that it calculated. In r²SCAN+rVV10 it's from the surface before the step to the products apart.", "eV": {"r²SCAN+rVV10": 2.85, "HSE06-D3(BJ)": 2.78, "rev-vdW-DF2": 2.52, "RPBE": 2.23}, "agreement": "The slab's 3 methods with dispersion span 0.33 eV, or 12% of r²SCAN+rVV10's value.", "zero_point_term_to_add_eV": {"r²SCAN+rVV10": -0.08}}, {"quantity": "reaction energy", "definition": "The energy of the products apart less that of the surface before the step. It's negative where the step releases energy. The surface after is the lowest of 3 relaxed forms.", "eV": {"r²SCAN+rVV10": 2.85, "HSE06-D3(BJ)": 2.78, "rev-vdW-DF2": 2.52, "RPBE": 2.18}, "agreement": "The slab's 3 methods with dispersion agree on the sign, and span 0.33 eV, or 12% of r²SCAN+rVV10's value. RPBE, without dispersion, has the same sign as r²SCAN+rVV10.", "zero_point_term_to_add_eV": {"r²SCAN+rVV10": -0.08}}, {"quantity": "reaction energy before anything leaves", "definition": "The energy of the path's end less that of the surface before the step.", "eV": {"r²SCAN+rVV10": 2.42, "HSE06-D3(BJ)": 2.32, "rev-vdW-DF2": 2.14, "RPBE": 2.15}, "agreement": "The slab's 3 methods with dispersion agree on the sign, and span 0.28 eV, or 12% of r²SCAN+rVV10's value. RPBE, without dispersion, has the same sign as r²SCAN+rVV10.", "zero_point_term_to_add_eV": {"r²SCAN+rVV10": -0.05}}, {"quantity": "desorption energy of what leaves", "definition": "The energy of the products apart less that of the path's end. It includes the surface's relaxation afterwards, and no barrier to it was searched for.", "eV": {"r²SCAN+rVV10": 0.43, "HSE06-D3(BJ)": 0.46, "rev-vdW-DF2": 0.38, "RPBE": 0.03}, "agreement": "The slab's 3 methods with dispersion agree on the sign, and span 0.08 eV, or 19% of r²SCAN+rVV10's value.", "zero_point_term_to_add_eV": {"r²SCAN+rVV10": -0.03}}], "rate_constants": {"about": "log₁₀ of rates in s⁻¹ over one saddle at one site, by harmonic transition-state theory. Each takes its method's energies, and r²SCAN+rVV10's quantum vibrations of the atoms that the zero-point terms cover, with those under 50 cm⁻¹ raised to that. The spread is that of the methods with dispersion. It isn't the whole error, since tunnelling, other paths, anharmonic motion and the other atoms' entropy are left out. None is given where a barrier is too low for the theory, or from a molecule that the method binds by under 3kT. They haven't been checked against measurements, and aren't rates of growth or etching.", "tables": [{"of": "From the surface before the step over saddle 2. The products lie above this saddle, so the whole step can be far slower.", "rates": [{"celsius": 300, "log10_per_second": {"r²SCAN+rVV10": -7.5, "HSE06-D3(BJ)": -6.6, "rev-vdW-DF2": -5.2, "RPBE": -4.9}, "spread_in_decades": 2.3}, {"celsius": 400, "log10_per_second": {"r²SCAN+rVV10": -4.2, "HSE06-D3(BJ)": -3.4, "rev-vdW-DF2": -2.2, "RPBE": -2.0}, "spread_in_decades": 2.0}, {"celsius": 500, "log10_per_second": {"r²SCAN+rVV10": -1.7, "HSE06-D3(BJ)": -1.1, "rev-vdW-DF2": 0.0, "RPBE": 0.2}, "spread_in_decades": 1.7}]}, {"of": "Backwards from intermediate 2 over saddle 1. ", "rates": [{"celsius": 300, "log10_per_second": {"r²SCAN+rVV10": 1.5, "HSE06-D3(BJ)": 1.4, "rev-vdW-DF2": 3.3, "RPBE": 2.8}, "spread_in_decades": 1.9}, {"celsius": 400, "log10_per_second": {"r²SCAN+rVV10": 3.2, "HSE06-D3(BJ)": 3.1, "rev-vdW-DF2": 4.7, "RPBE": 4.3}, "spread_in_decades": 1.6}, {"celsius": 500, "log10_per_second": {"r²SCAN+rVV10": 4.4, "HSE06-D3(BJ)": 4.3, "rev-vdW-DF2": 5.7, "RPBE": 5.4}, "spread_in_decades": 1.4}]}]}, "notes": ["Where two minima follow each other on the path, the saddle between them wasn't located. They can differ in conformation or in bonding.", "HSE06-D3(BJ)'s values are less sure, since the program warned of the surface before the step, saddle 1, intermediate 2, saddle 2, the path's end and the surface after the step (dispersion reference change)."], "states": {"about": "All of these are r²SCAN+rVV10's, unless a key names another method. An atom's number is its place in the cell, and a bonded neighbour is any atom within about 1.3 times the sum of the covalent radii, which at a saddle can be a mere contact. Energies count from the surface before the step, with any arriving gas far away. An imaginary wavenumber is from DFT's curvature along a direction that the optimiser's model gave, so its size is a lower limit. Stiff vibrations are the harmonic ones above 1300 cm⁻¹, of the atoms around the reacting bonds alone. Bader's charges are left out where their basins were doubtful, and on a slab with covalent bonds between like atoms, where their signs can mislead. Löwdin's are on another scale, and are too positive by the electrons that their orbitals miss, as their mean shows. A slab's gap and edges are those of the whole thin slab at its k-points, surface states and underside included, so they aren't the material's own. Those points omit Γ, so they can overstate even the slab's gap, and serve only to compare states. Where a molecule has no bound empty level, its LUMO is a state of its box. The dipole is the whole cell's, and is positive where its positive end is on top.", "in_order": [{"state": "the surface before the step", "is": "a minimum", "energy_eV": 0.0, "lengths_Å": {"Cl146–H145": 3.73, "Si12–H145": 1.49, "Si12–Cl146": 3.66, "Si11–Cl146": 2.08}, "stiff_vibrations_per_cm": [2177], "bonded_neighbours_Å": {"Si11": "Cl146 2.08, Ge23 2.38, Ge27 2.39, Si12 2.39", "Si12": "H145 1.49, Ge28 2.37, Ge24 2.37, Si11 2.39", "H145": "Si12 1.49", "Cl146": "Si11 2.08"}, "loewdin_charges_e": {"Si11": 0.41, "Si12": 0.21, "H145": -0.04, "Cl146": -0.23, "mean of all atoms": 0.03}, "gap_eV": {"r²SCAN+rVV10": 0.81, "HSE06-D3(BJ)": 1.2}, "band_edges_from_the_vacuum_eV": {"r²SCAN+rVV10": {"highest_filled": -5.17, "lowest_empty": -4.35}, "HSE06-D3(BJ)": {"highest_filled": -5.31, "lowest_empty": -4.11}}, "dipole_e_Å": -0.22}, {"state": "the path's start", "is": "a minimum", "energy_eV": 0.0, "lengths_Å": {"Cl146–H145": 3.73, "Si12–H145": 1.49, "Si12–Cl146": 3.66, "Si11–Cl146": 2.08}}, {"state": "saddle 1", "is": "a saddle", "energy_eV": 1.94, "lengths_Å": {"Cl146–H145": 2.71, "Si12–H145": 1.48, "Si12–Cl146": 2.32, "Si11–Cl146": 2.98}, "angles_deg": {"Si12–H145–Cl146": 59, "Si11–Cl146–H145": 78}, "imaginary_wavenumber_per_cm": 82, "stiff_vibrations_per_cm": [2184], "bonded_neighbours_Å": {"Si11": "Si12 2.35, Ge27 2.35, Ge23 2.36", "Si12": "H145 1.48, Cl146 2.32, Si11 2.35, Ge24 2.39, Ge28 2.52", "H145": "Si12 1.48", "Cl146": "Si12 2.32"}, "loewdin_charges_e": {"Si11": 0.3, "Si12": 0.4, "H145": -0.04, "Cl146": -0.36, "mean of all atoms": 0.03}, "gap_eV": {"r²SCAN+rVV10": 0.77, "HSE06-D3(BJ)": 1.15}, "dipole_e_Å": -0.36}, {"state": "intermediate 1", "is": "a minimum", "energy_eV": 1.89, "lengths_Å": {"Cl146–H145": 2.74, "Si12–H145": 1.48, "Si12–Cl146": 2.19, "Si11–Cl146": 3.48}}, {"state": "intermediate 2", "is": "a minimum", "energy_eV": 0.67, "lengths_Å": {"Cl146–H145": 4.1, "Si12–H145": 1.49, "Si12–Cl146": 4.5, "Si11–Cl146": 5.67}, "stiff_vibrations_per_cm": [2181], "bonded_neighbours_Å": {"Si11": "Ge23 2.33, Ge27 2.35, Si12 2.37", "Si12": "H145 1.49, Ge24 2.37, Ge28 2.37, Si11 2.37", "H145": "Si12 1.49", "Cl146": "Ge8 2.21"}, "loewdin_charges_e": {"Si11": 0.25, "Si12": 0.22, "H145": -0.03, "Cl146": -0.28, "mean of all atoms": 0.03}, "gap_eV": {"r²SCAN+rVV10": 0.73, "HSE06-D3(BJ)": 1.08}, "dipole_e_Å": -0.35, "other_bonds_since_the_reactants": "Ge8–Cl146 formed"}, {"state": "saddle 2", "is": "a saddle", "energy_eV": 2.52, "lengths_Å": {"Cl146–H145": 1.29, "Si12–H145": 3.73, "Si12–Cl146": 4.49, "Si11–Cl146": 5.78}, "angles_deg": {"Si12–H145–Cl146": 119, "Si11–Cl146–H145": 69}, "imaginary_wavenumber_per_cm": 196, "stiff_vibrations_per_cm": [2885], "bonded_neighbours_Å": {"Si11": "Si12 2.34, Ge23 2.35, Ge27 2.37", "Si12": "Si11 2.34, Ge28 2.42, Ge24 2.42", "H145": "Cl146 1.29", "Cl146": "H145 1.29"}, "loewdin_charges_e": {"Si11": 0.27, "Si12": -0.11, "H145": 0.28, "Cl146": -0.06, "mean of all atoms": 0.03}, "gap_eV": {"r²SCAN+rVV10": 0.8, "HSE06-D3(BJ)": 1.18}, "dipole_e_Å": -0.06}, {"state": "the path's end", "is": "a minimum", "energy_eV": 2.42, "lengths_Å": {"Cl146–H145": 1.33, "Si12–H145": 4.9, "Si12–Cl146": 4.55, "Si11–Cl146": 5.94}, "stiff_vibrations_per_cm": [2223], "bonded_neighbours_Å": {"Si11": "Si12 2.34, Ge23 2.35, Ge27 2.37", "Si12": "Si11 2.34, Ge28 2.41, Ge24 2.41", "H145": "Cl146 1.33", "Cl146": "H145 1.33"}, "loewdin_charges_e": {"Si11": 0.27, "Si12": -0.08, "H145": 0.23, "Cl146": -0.09, "mean of all atoms": 0.03}, "gap_eV": {"r²SCAN+rVV10": 0.78, "HSE06-D3(BJ)": 1.17}, "dipole_e_Å": -0.16}, {"state": "the surface after the step", "is": "a minimum", "bonded_neighbours_Å": {"Si11": "Si12 2.34, Ge23 2.35, Ge27 2.37", "Si12": "Si11 2.34, Ge24 2.41, Ge28 2.41"}, "loewdin_charges_e": {"Si11": 0.27, "Si12": -0.07, "mean of all atoms": 0.03}, "gap_eV": {"r²SCAN+rVV10": 0.79, "HSE06-D3(BJ)": 1.17}, "band_edges_from_the_vacuum_eV": {"r²SCAN+rVV10": {"highest_filled": -5.14, "lowest_empty": -4.35}, "HSE06-D3(BJ)": {"highest_filled": -5.26, "lowest_empty": -4.09}}, "dipole_e_Å": -0.18}, {"state": "the leaving gas", "is": "a molecule of HCl", "lengths_Å": {"Cl146–H145": 1.28}, "stiff_vibrations_per_cm": [2973], "bonded_neighbours_Å": {"H145": "Cl146 1.28", "Cl146": "H145 1.28"}, "loewdin_charges_e": {"H145": 0.28, "Cl146": -0.19, "mean of all atoms": 0.05}, "homo_lumo_gap_eV": {"r²SCAN+rVV10": 7.77, "HSE06-D3(BJ)": 8.29}}]}, "structures": {"about": "Positions in Å of the reacting groups and the atoms that hold them, with the vacuum along +z. The slab is periodic in its plane, so two bonded atoms may be printed a cell apart. The minima and saddles are r²SCAN+rVV10's.", "the path's start": "Si11 8.37 7.73 15.42; Si12 10.77 7.72 15.47; Ge23 7.80 5.71 14.30; Ge24 11.49 5.82 14.24; Ge27 7.82 9.72 14.20; Ge28 11.44 9.58 14.15; H145 11.33 7.77 16.85; Cl146 7.63 7.78 17.36", "saddle 1": "Si11 8.53 7.76 15.10; Si12 10.77 7.55 15.77; Ge23 7.78 5.67 14.30; Ge24 11.54 5.80 14.33; Ge27 7.75 9.81 14.24; Ge28 11.47 9.39 14.20; H145 11.67 8.11 16.82; Cl146 9.70 6.34 17.45", "saddle 2": "Si11 8.74 7.70 15.00; Si12 10.95 7.71 15.77; Ge23 7.79 5.65 14.33; Ge24 11.48 5.90 14.26; Ge27 7.82 9.74 14.22; Ge28 11.44 9.49 14.21; H145 12.74 4.81 17.29; Cl146 12.06 3.77 17.62", "the path's end": "Si11 8.74 7.71 14.99; Si12 10.94 7.71 15.77; Ge23 7.81 5.64 14.35; Ge24 11.49 5.91 14.26; Ge27 7.81 9.75 14.23; Ge28 11.43 9.49 14.21; H145 13.67 3.79 16.86; Cl146 12.45 3.75 17.41"}, "notes_on_the_results": {"doubts": ["At saddle 2 none of the step's own bonds is clearly forming or breaking: each is either well beyond a bond's length or little changed by the unstable mode, in which H145 moves most. So it's either a very loose saddle or that of another motion on the way, such as a group's turning. Values that rest on it are this path's, and a better path may lie lower."]}, "run_times": ["relaxations with the learned potential PET-MAD and D3(BJ) (146 atoms): 25 s on 8 vCPUs (AMD EPYC).", "r²SCAN+rVV10 relaxation in our DFT code, with the learned potential PET-MAD choosing the steps, 6 runs (144 to 146 atoms): 124 to 294 s each on 16 vCPUs (AMD EPYC, Intel Xeon, Intel Xeon 6975P-C).", "r²SCAN+rVV10 single point in our DFT code, with a search for lower electronic states, 13 runs (144 to 146 atoms): 155 to 875 s each on 16 vCPUs (AMD EPYC, AMD EPYC 9755, Intel Xeon, Intel Xeon Platinum 8488C).", "search for the step's paths with the learned potential PET-MAD and D3(BJ) (146 atoms): 5,734 s on 16 vCPUs (AMD EPYC).", "r²SCAN+rVV10 search for saddles and their ends in our DFT code, with the learned potential PET-MAD choosing the steps (146 atoms): 4,849 s on 16 vCPUs (AMD EPYC).", "r²SCAN+rVV10 relaxation of a molecule in our DFT code, with the learned potential PET-MAD choosing the steps (2 atoms): 24 s on 8 vCPUs (AMD EPYC 9755).", "r²SCAN+rVV10 single point of a molecule in our DFT code, with a search for lower electronic states (2 atoms): 28 s on 8 vCPUs (AMD EPYC 9755).", "rev-vdW-DF2 single point of a molecule in our DFT code, with a search for lower electronic states (2 atoms): 20 s on 8 vCPUs (AMD EPYC 9755).", "RPBE single point of a molecule in our DFT code, with a search for lower electronic states (2 atoms): 10 s on 8 vCPUs (AMD EPYC 9755).", "HSE06-D3(BJ) single point of a molecule in our DFT code, with a search for lower electronic states (2 atoms): 21 s on 8 vCPUs (AMD EPYC 9755).", "rev-vdW-DF2 single point in our DFT code, with a search for lower electronic states, 2 runs (146 atoms): 168 to 413 s each on 16 vCPUs (AMD EPYC, Intel Xeon).", "RPBE single point in our DFT code, with a search for lower electronic states, 2 runs (146 atoms): 97 to 128 s each on 16 vCPUs (AMD EPYC).", "HSE06-D3(BJ) single point in our DFT code, with a search for lower electronic states, 2 runs (146 atoms): 1,344 to 1,735 s each on 16 vCPUs (AMD EPYC, Intel Xeon).", "rev-vdW-DF2 single points on 4 structures in our DFT code, with a search for lower electronic states (146 atoms): 460 s on 16 vCPUs (AMD EPYC).", "RPBE single points on 4 structures in our DFT code, with a search for lower electronic states (146 atoms): 1,014 s on 16 vCPUs (AMD EPYC 9755).", "HSE06-D3(BJ) single points on 4 structures in our DFT code, with a search for lower electronic states (146 atoms): 10,943 s on 16 vCPUs (AMD EPYC 9755).", "r²SCAN+rVV10 force constants by finite differences in our DFT code, 6 runs (144 to 146 atoms): 942 to 2,860 s each on 16 vCPUs (AMD EPYC, AMD EPYC 9755, Intel Xeon).", "r²SCAN+rVV10 force constants by finite differences in our DFT code (2 atoms): 59 s on 8 vCPUs (Intel Xeon)."]}